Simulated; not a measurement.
{"formula": "GaAl3O6", "space_group": "R-3", "property": "lattice thermal conductivity", "of": {"temperature_K": 300}, "method": {"name": "the phonons' Boltzmann equation with three-phonon, four-phonon and isotope scattering, and wave-like tunnelling between branches, on forces from r²SCAN", "program": "The DFT code, phono3py 4.13 and FourPhonon 1.3, with our own scripts for the force constants", "known_error": "In our test of r²SCAN near 300 K on 44 crystals that are bonded in three dimensions, it lay typically 13% above single crystals' measured values and 50% above polycrystals', and one in ten was off by a factor of 2."}, "notes": ["The conductivity is the ordered model's. Scattering by disorder is left out, so the disordered alloy's may be several times lower, above all where it mixes unlike masses.", "The conductivity is a mean over directions, for the perfect lattice as it is at 0 K, whether or not that survives to this temperature.", "The force constants were fitted to the forces in 70 randomly displaced supercells, with Born charges found by perturbation theory with r²SCAN.", "The strongest bonds set the cubic forces' share, which says little of a loosely held atom.", "The carriers' medians are weighted by the heat that each mode carries, and that of the free path needn't be the product of the other two. These medians follow whichever modes still carry the heat, so more scattering can raise them.", "Branches are counted from the lowest at each wavevector.", "The phonons' mesh has 441 wavevectors, and a listed mode's share of the heat is that of all its equivalent wavevectors together. The modes nearest Γ also stand for the longer waves that the mesh misses, so their shares, and those of the lowest frequencies, depend on the mesh.", "Tunnelling between branches is in the conductivity, and is left out of the shares of the heat and of the medians. Tunnelling isn't calculated again for any figure in grains, with one isotope or without four-phonon scattering.", "The grains' walls are taken to scatter every phonon.", "Wavevectors q are in the reciprocal axes of the conventional cell.", "The remaining notes are on the crystal's structure and ground state.", "The gap in r²SCAN is typically 20 to 30% too narrow, by our tests."], "values": {"conductivity_W_per_m_K": 18, "conductivity_by_axis_W_per_m_K": {"a": 17, "b": 17, "c": 19}, "isotopically_pure_conductivity_W_per_m_K": 18, "conductivity_in_100_nm_grains_W_per_m_K": 9.7, "lattice_thermal_diffusivity_mm2_per_s": 5.7, "isochoric_heat_capacity_MJ_per_m3_K": 3.12, "heat_carriers": {"median_free_path_nm": 95, "median_speed_km_per_s": 5.4, "median_lifetime_ps": 14, "percent_of_heat_capacity_that_carries_half_the_heat": 0.48}, "frequency_below_which_heat_is_carried_cm-1": {"50%": 113, "90%": 299}, "percent_of_heat_by_frequency_cm-1": {"0 to 50": 11, "50 to 100": 30, "100 to 150": 34, "150 to 200": 11, "200 to 250": 2, "250 to 300": 2, "300 to 350": 2, "350 to 400": 2, "400 to 450": 2, "over 450": 4}, "percent_of_heat_by_branch": {"1": 18, "2": 30, "3": 30, "4": 4, "5": 4, "6": 0, "7 to 60": 13}, "modes_that_carry_the_most_heat": [{"branch": 3, "at": "q = (0, 0, 1/3)", "equivalent_wavevectors": 2, "frequency_cm-1": 42, "speed_km_per_s": 9.9, "lifetime_ps": 210, "percent_of_heat": 8.1}, {"branch": 3, "at": "q = (1/7, 0, 0)", "equivalent_wavevectors": 6, "frequency_cm-1": 113, "speed_km_per_s": 9.4, "lifetime_ps": 17, "percent_of_heat": 6.1}, {"branch": 3, "at": "q = (0, 1/7, 1/3)", "equivalent_wavevectors": 6, "frequency_cm-1": 121, "speed_km_per_s": 9.4, "lifetime_ps": 15, "percent_of_heat": 4.6}, {"branch": 2, "at": "q = (1/7, 0, 1/3)", "equivalent_wavevectors": 6, "frequency_cm-1": 71, "speed_km_per_s": 5.7, "lifetime_ps": 30, "percent_of_heat": 3.5}, {"branch": 2, "at": "q = (1/7, 0, 0)", "equivalent_wavevectors": 6, "frequency_cm-1": 65, "speed_km_per_s": 5.6, "lifetime_ps": 27, "percent_of_heat": 3.5}, {"branch": 2, "at": "q = (1/7, 0, 2/3)", "equivalent_wavevectors": 6, "frequency_cm-1": 84, "speed_km_per_s": 5.5, "lifetime_ps": 41, "percent_of_heat": 3.4}, {"branch": 3, "at": "q = (1/7, 0, 1/3)", "equivalent_wavevectors": 6, "frequency_cm-1": 114, "speed_km_per_s": 9.0, "lifetime_ps": 11, "percent_of_heat": 3.1}, {"branch": 1, "at": "q = (1/7, 0, 1/3)", "equivalent_wavevectors": 6, "frequency_cm-1": 68, "speed_km_per_s": 5.6, "lifetime_ps": 22, "percent_of_heat": 2.5}], "heat_capacity_weighted_anharmonic_linewidth_percent_of_frequency": 1.0, "cubic_forces_at_classical_thermal_displacements_percent_of_harmonic": 11, "four_phonon_percent_of_heat_carrying_phonons_scattering": 3, "tunnelling_percent_of_conductivity": 4}, "structure": {"cell": {"a": 4.816, "c": 26.233}, "sites": [["Ga", "6c", 0, 0, 0.0722], ["Al", "6c", 0, 0, 0.1751], ["Al", "6c", 0, 0, 0.3246], ["Al", "6c", 0, 0, 0.4272], ["O", "18f", 0.0011, 0.3114, 0.1259], ["O", "18f", 0.0115, 0.7051, 0.3746]], "relaxed_in": "r²SCAN", "starting_structure": "an ordered model of a disordered alloy, made by putting other elements into a structure from the Materials Project or the Crystallography Open Database and relaxing it with the learned potential PET-OMat"}, "ground_state": {"method": "r²SCAN", "program": "dft", "energy_above_hull_meV_per_atom": 13, "magnetic_order": "none"}, "notes_on_the_results": {"notes": ["The conductivity would be 3% higher without four-phonon scattering, and unchanged in the relaxation-time approximation.", "Our own correction for the longest sound waves, which phono3py's mesh samples poorly, gives 7% of the conductivity.", "A separate calculation of its harmonic spectrum, by frozen waves, found no imaginary mode at its own wavevectors."]}, "run_times": {"this_property": ["Drawing of randomly displaced supercells: 2 s on 4 vCPUs (Intel Xeon).", "r²SCAN single point, 64 runs: from 5 s (80 atoms, 6 k-points) to 15 s (100 atoms, 2×2×2 k-mesh) on 16 vCPUs, summing to 11 min.", "r²SCAN single point, 10 runs (60 atoms): from 10 s (6 k-points) to 18 s (2×2×2 k-mesh) on 4 vCPUs (AMD EPYC), summing to 2.1 min.", "r²SCAN DFPT permittivity and Born charges with their ground state (20 atoms, 50 k-points, 50-point k-mesh for the density and further k-points of its own for the field's response): 8 s on 16 vCPUs (AMD EPYC).", "phono3py and FourPhonon, phonon Boltzmann transport with three-phonon scattering and randomly sampled four-phonon processes, after a fit of force constants to given forces (20 atoms, 441 three-phonon q-points): 6.4 min on 16 vCPUs (Intel Xeon).", "Together these used 4.8 vCPU-hours."]}}